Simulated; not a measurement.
{"formula": "Sc5Mg4Cu", "space_group": "P4/mmm", "property": "relaxed structure and formation energy", "method": {"name": "r²SCAN", "program": "dft", "known_error": "On alloys and other crystals with few anions or none in our tests, it missed measured formation enthalpies by 0.05 eV per atom and volumes by 1.5% on average. Its competing phases and elements may have used any of our builds. Put on one zero, their energies agreed within 0.13 meV per atom in nine of ten, but about one magnetic run in fifty ended in another state."}, "notes": ["A learned potential took the relaxation's first steps, and DFT finished it. No distortion of lower symmetry was looked for, except any that an order of spins or orbitals brings, so the crystal may be unstable against one.", "The hull is built from a list of measured and predicted phases of these elements, in the same method. Most of those were relaxed by a learned potential and then loosely by DFT, which in a few left the potential's cell as it was.", "In our tests the cohesive energies of 22 transition metals missed by 0.4 eV per atom on average, and a compound carries its elements' errors in proportion.", "The states at the Fermi level are averaged over about 0.1 eV.", "A label such as Sc1 counts that element's sites, in the structure's order.", "The formation energy is relative to hcp Sc (ferromagnetic in r²SCAN, unlike the real metal; the moments lower that metal by about 40 meV per Sc atom), hcp Mg and fcc Cu.", "Our list of phases has no other structure of this formula, so none was compared."], "caution": "Some of these results are doubtful; see the notes after them.", "values": {"formation_energy_eV_per_atom": -0.071, "energy_above_hull_meV_per_atom": 17, "cohesive_energy_eV_per_atom": 3.16, "band_gap_eV": 0.0, "states_at_fermi_level_per_eV_per_atom": 0.81, "unenhanced_sommerfeld_coefficient_mJ_per_K2_per_mol_of_atoms": 1.91, "density_g_per_cm3": 2.91, "volume_Å3_per_atom": 21.98, "magnetic_order": "ferromagnetic", "kind_of_order_is_decided_in_this_method": false, "net_moment_μB_per_formula_unit": 1.19, "dimensions_of_bonding": 3, "is_polar": false, "nearest_neighbours_Å": {"Sc–Cu": 2.84, "Sc–Mg": 3.11}, "neighbours": {"Sc1": "8 Mg at 3.11 Å and 4 Sc at 3.41 Å [cuboctahedron]", "Sc2": "8 Mg at 3.11 Å and 4 Sc at 3.41 Å [cuboctahedron]", "Sc3": "4 Cu at 2.84 Å, 5 Sc (1 at 3.03 and 4 at 3.41 Å) and 4 Mg at 3.16 Å", "Mg1": "8 Sc at 3.11 Å and 4 Mg at 3.41 Å [cuboctahedron]", "Mg2": "8 Sc (4 at 3.11 and 4 at 3.16 Å) and 4 Mg at 3.41 Å", "Cu": "8 Sc at 2.84 Å [cube]"}, "shortest_distances_of_other_pairs_Å": {"Cu–Cu": 3.41, "Mg–Cu": 3.56}, "lowest_mixture_of_other_formulas": [{"formula": "ScMg", "space_group": "Pm-3m", "share_of_atoms": 0.6, "formation_energy_eV_per_atom": -0.039, "structure_is_from": "the Materials Project"}, {"formula": "Sc2Mg2Cu", "space_group": "I4/mmm", "share_of_atoms": 0.25, "formation_energy_eV_per_atom": -0.134, "structure_is_from": "Alexandria"}, {"formula": "Sc2Cu", "space_group": "Pnma", "share_of_atoms": 0.15, "formation_energy_eV_per_atom": -0.205, "structure_is_by_analogy": true}], "energy_above_that_mixture_meV_per_atom": 17}, "structure": {"cell": {"a": 3.406, "c": 18.941}, "sites": [["Sc", "1a", 0, 0, 0], ["Sc", "2g", 0, 0, 0.2084], ["Sc", "2g", 0, 0, 0.4201], ["Mg", "2h", 0.5, 0.5, 0.1041], ["Mg", "2h", 0.5, 0.5, 0.3122], ["Cu", "1d", 0.5, 0.5, 0.5]], "relaxed_in": "r²SCAN", "before_relaxation": {"source": "a calculated one from the Alexandria database", "space_group": "P4/mmm", "cell": {"a": 3.26, "c": 20.99}, "sites": [["Sc", "1a", 0, 0, 0], ["Sc", "2g", 0, 0, 0.2119], ["Sc", "2g", 0, 0, 0.4246], ["Mg", "2h", 0.5, 0.5, 0.1059], ["Mg", "2h", 0.5, 0.5, 0.3167], ["Cu", "1d", 0.5, 0.5, 0.5]]}}, "notes_on_the_results": {"notes": ["Another state ties with parallel spins, which are shown by convention.", "The magnetic order is undecided, since the lowest states are too close to rank with confidence. DFT often gives a metal weak moments that the real one lacks, so this one's may not be real."]}, "run_times": {"relaxation_and_ground_state": ["The learned potential PET-MAD, first guess at the structure, which DFT may not use (10 atoms): 12 s on 4 vCPUs (AMD EPYC).", "r²SCAN single point, 8 runs (10 atoms): from 14 s (256 k-points, light settings) to 42 s (196 k-points, spin-polarised, light settings) on 4 vCPUs (AMD EPYC), summing to 3.6 min.", "r²SCAN single point, 17 runs (spin-polarised): from 11 s (20 atoms, 98 k-points, light settings) to 62 s (20 atoms, 128 k-points, light settings) on 16 vCPUs (AMD EPYC), summing to 7.3 min.", "r²SCAN relaxation, 2 runs (10 atoms, 162 k-points, spin-polarised): 10 s (2 steps) and 38 s (9 steps) on 16 vCPUs (AMD EPYC).", "r²SCAN single point with band energies (10 atoms, 400 k-points, bands at 126 k-points, spin-polarised): 25 s on 16 vCPUs (AMD EPYC).", "Together these used 2.5 vCPU-hours."]}}